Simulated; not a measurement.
{"material": "amorphous Sb₂₅Ag₅Se₅₀Te₂₀", "nominal_atomic_percent": {"Ag": 5.0, "Sb": 25.0, "Se": 50.0, "Te": 20.0}, "how_its_cells_were_made": "The learned potential PET-MAD-S 1.6 cooled 6 melts of about 100 atoms (starting temperature 900 to 1000 K) at 7.4 to 7.9 K/ps, under 1 GPa and with its pressure corrected to DFT's, to 45% of their starting temperature, and then to 300 K in a few ps. VASP, in r²SCAN+rVV10 without spin, then relaxed each glass's atoms and volume at 0 K. The melts were cooled under a load, which was chosen to bring six trial glasses near their measured densities. So fast a quench leaves more disorder than a real glass has, and the composition may really crystallise or unmix.", "cell": "Number 1 of 6. One cell's values scatter about the glass's.", "atoms_in_the_cell": {"Ag": 5, "Sb": 25, "Se": 50, "Te": 20}, "structure": {"method": "A learned potential's quench, last relaxed in r²SCAN+rVV10 by our DFT code.", "cubic_cell_side_angstrom": 14.579, "positions_angstrom": {"Ag": [[5.15, 7.86, 11.18], [10.17, 3.13, 1.15], [6.94, 9.89, 2.78], [8.83, 9.02, 6.4], [6.36, 12.37, 11.05]], "Sb": [[6.99, 13.33, 5.85], [11.69, 14.37, 14.54], [8.68, 7.96, 13.71], [1.21, 3.64, 0.55], [12.99, 6.12, 2.0], [1.69, 13.84, 13.45], [9.33, 6.57, 10.31], [7.15, 2.11, 12.6], [4.68, 10.81, 14.26], [5.64, 10.53, 8.09], [10.71, 11.16, 8.41], [4.27, 3.2, 10.46], [10.73, 13.82, 10.85], [13.6, 10.33, 14.16], [7.72, 13.58, 0.68], [3.46, 13.86, 9.44], [6.11, 6.25, 7.95], [13.21, 8.72, 7.35], [6.25, 5.47, 1.88], [0.19, 9.31, 3.45], [0.31, 0.54, 7.99], [2.11, 10.18, 8.28], [14.4, 6.28, 12.8], [3.64, 8.01, 2.2], [0.51, 12.71, 2.4]], "Se": [[6.41, 0.73, 9.13], [2.15, 5.55, 13.63], [0.71, 5.12, 2.6], [0.77, 8.47, 11.67], [12.58, 9.83, 9.58], [8.03, 6.59, 6.33], [6.27, 14.37, 3.43], [5.82, 7.49, 3.54], [7.1, 10.8, 5.32], [7.18, 6.37, 11.91], [13.04, 2.4, 3.81], [5.08, 3.67, 12.87], [11.58, 4.17, 3.25], [2.2, 8.01, 4.37], [11.04, 1.87, 10.06], [7.26, 11.04, 0.19], [2.3, 5.43, 7.83], [4.03, 8.77, 7.1], [2.23, 2.18, 11.96], [7.33, 2.4, 7.73], [0.34, 0.28, 0.87], [14.07, 3.32, 5.7], [10.81, 9.22, 0.4], [2.86, 1.34, 8.01], [12.94, 13.53, 12.37], [0.81, 7.89, 9.34], [11.21, 10.11, 6.09], [9.84, 7.08, 3.28], [0.92, 13.17, 9.63], [4.09, 10.58, 2.24], [13.0, 7.53, 4.18], [0.31, 10.53, 6.36], [9.8, 12.93, 2.01], [8.87, 5.88, 1.5], [9.4, 14.51, 13.21], [10.79, 7.27, 12.33], [12.81, 11.75, 1.63], [1.49, 11.35, 14.19], [12.43, 3.03, 7.38], [13.72, 13.68, 4.43], [1.11, 13.94, 5.72], [8.44, 8.91, 9.37], [0.32, 8.41, 0.87], [9.46, 14.23, 5.72], [7.22, 4.14, 9.32], [8.7, 3.29, 4.6], [10.56, 11.18, 11.88], [3.93, 12.4, 7.28], [11.45, 6.68, 8.49], [5.67, 14.45, 12.52]], "Te": [[4.34, 10.44, 10.73], [5.1, 7.94, 13.99], [8.05, 13.29, 9.03], [3.69, 3.08, 1.81], [9.75, 9.61, 2.67], [3.74, 13.75, 3.36], [2.56, 1.65, 3.92], [10.57, 3.43, 11.94], [4.27, 14.14, 0.26], [14.5, 2.2, 10.93], [6.26, 3.62, 4.1], [10.59, 4.86, 6.98], [9.27, 0.88, 3.49], [8.26, 10.23, 11.65], [12.07, 13.63, 8.22], [7.54, 2.56, 0.75], [12.3, 2.78, 13.97], [3.18, 5.79, 10.21], [4.34, 4.72, 6.33], [13.95, 4.85, 10.33]]}}, "density": {"method": "The volume that VASP's r²SCAN+rVV10 gave after the learned potential's quench.", "known_error": "It was about 4% under the measured density in 32 chalcogenide glasses and films.", "g_per_cm3": 5.4}, "thermal_conductivity": {"method": "Calculated by the harmonic theory of Allen and Feldman, in r²SCAN+rVV10 without spin, by our plane-wave PAW DFT code. That relaxed the cell's atoms again at its volume, to 0.003 eV/Å, and found its force constants by perturbation theory, at 420 eV and Γ. They were interpolated to 4×4×4 wavevectors. The long-ranged forces of the Born charges are left out in this cell, where the filled and empty levels at that k-point, which may be a defect's, lie within 0.5 eV, and the levels there are smeared by 0.05 eV. A mode's diffusivity sums its couplings to the others by the heat flux, and we gave that sum's delta function a Gaussian's standard deviation of 0.3 meV, which is four spacings of the lower half of the modes. The modes have Bose–Einstein statistics, and the structure is frozen at every temperature. Anharmonicity, the long free paths of sound waves, any electrons' heat and a film's interfaces are left out.", "known_error": "It usually reads low, and it failed its check on changes. For about 35 chalcogenide glasses and films at room temperature, it gave a median of about 0.75 of the measured value, and 0.6 to 1.15 for eight in ten. Most bulk selenides read about 0.7, as did Ge₂Sb₂Te₅, the best-measured film, while one laboratory's films and two Te-rich glasses mostly read high. It followed the changes among bulk Ge–Ga–Se glasses, but among like tellurides it did worse than assuming none. Other temperatures are unchecked, and many such glasses soften or crystallise below 600 K.", "at_300_k_w_per_m_k": 0.161, "along_x_y_and_z_at_300_k_w_per_m_k": [0.161, 0.164, 0.158], "by_temperature_w_per_m_k": {"100 K": 0.15, "150 K": 0.157, "200 K": 0.159, "250 K": 0.161, "300 K": 0.161, "400 K": 0.162, "500 K": 0.162, "600 K": 0.163}}, "run_times": ["r²SCAN+rVV10 relaxation, perturbation theory and Allen–Feldman sums in our DFT code (100 atoms): 3,981 s on 16 vCPUs (AMD EPYC)."]}